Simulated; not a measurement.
{"formula": "MnSe2", "space_group": "P-3m1", "property": "one free layer's structure and bands, and the energy to peel it off the crystal", "method": {"name": "r²SCAN+rVV10", "program": "dft", "known_error": "Layers with moments or a Hubbard U are all but untested against measurement, and in our tests of r²SCAN+rVV10 on others its exfoliation energies lay within the wide scatter of measurements for three crystals and 35% under the one measurement for a fourth, and of gapless layers only graphene has been compared, whose work function it put 0.3 eV too low."}, "notes": ["The layer's values leave out spin–orbit coupling.", "The free layer keeps the order of spins that it has within the crystal, and no other was tried.", "r²SCAN can give a metal moments that the real one lacks, so the layer's may be false, and so may the bands that it has with them.", "The shortest contact between the crystal's layers is Se–Se.", "The layer was relaxed with about 14 Å of vacuum between its images, keeping its symmetry, and wasn't tested for distortions or unstable vibrations. Its cell is converged to about 0.3% by its stress, with any steps made between relaxations in fixed cells.", "The space group and the ground state are the bulk crystal's, as are the sizes of the errors in the later notes, though their warnings about the method hold for the layer too.", "The remaining notes are on the crystal's structure and ground state.", "Without a U, r²SCAN+rVV10 can turn an insulating sulfide or selenide with moments into a metal, as r²SCAN did GaV₄S₈ in our tests, though most such metals had no gap in HSE06 either.", "r²SCAN+rVV10 can give a metal moments that are too large, or that the real one lacks, and can choose the wrong order.", "r²SCAN's large moments on Mn made several metals' volumes over 5% too large in our tests."], "structure": {"free_layer": {"layer_group_in_its_standard_setting": "p-3m1", "cell": {"a": 3.533, "b": 3.533, "gamma": 120.0}, "columns": ["element", "x", "y", "height_Å", "moment_within_its_sphere_μB"], "atoms": [["Mn", 0.0, 0.0, 0.0, 3.22], ["Se", 0.3333, 0.6667, -1.401, -0.14], ["Se", 0.6667, 0.3333, 1.401, -0.14]], "relaxed_in": "r²SCAN+rVV10"}, "bulk_crystal": {"cell": {"a": 3.577, "c": 5.638}, "sites": [["Mn", "1a", 0, 0, 0], ["Se", "2d", "1/3", "2/3", 0.2456]], "relaxed_in": "r²SCAN+rVV10", "starting_structure": "a calculated one from the Open Quantum Materials Database"}}, "values": {"exfoliation_energy_meV_per_Å2": 21.0, "exfoliation_energy_meV_per_atom": 78, "layer_band_gap_eV": 0.0, "layer_gap_of_one_spin_eV": 0.52, "layer_work_function_eV": 5.22, "layer_magnetic_order": "ferromagnetic", "layer_net_moment_μB_per_formula_unit": 3.0, "layer_thickness_between_outermost_nuclei_Å": 2.8, "layer_strain_when_freed_percent": -1.2, "layer_spacing_in_the_crystal_Å": 5.64, "shortest_contact_between_layers_Å": 3.53}, "ground_state": {"method": "r²SCAN+rVV10", "program": "dft", "energy_above_hull_meV_per_atom": 0, "magnetic_order": "ferromagnetic"}, "notes_on_the_results": {"notes": ["The layer's bands touch or nearly do, so in this method any gap is under 0.05 eV.", "Those are one spin's bands, and the other spin has a gap."]}, "run_times": {"this_property": ["r²SCAN+rVV10 single point, 5 runs (3 atoms, 3,072 k-points, spin-polarised): 8 to 27 s each on 16 vCPUs (AMD EPYC), summing to 78 s.", "r²SCAN+rVV10 single point, 2 runs (3 atoms, 256 k-points, spin-polarised, cell with vacuum): 16 to 17 s each on 4 vCPUs (AMD EPYC).", "r²SCAN+rVV10 relaxation in a fixed cell, 3 runs (3 atoms, 256 k-points, spin-polarised, cell with vacuum, 3 steps): 7 to 8 s each on 16 vCPUs (AMD EPYC), summing to 22 s.", "r²SCAN+rVV10 single point with band energies, 2 runs (3 atoms, 256 k-points, spin-polarised, cell with vacuum): 8 s (bands at 169 k-points) and 12 s (bands at 438 k-points) on 16 vCPUs (AMD EPYC).", "r²SCAN+rVV10 single point with band energies, 3 runs (3 atoms, 256 k-points, spin-polarised, cell with vacuum): from 12 s (bands at 17 k-points) to 27 s (bands at 41 k-points) on 4 vCPUs (AMD EPYC), summing to 60 s.", "Together these used 38 vCPU-minutes."]}}